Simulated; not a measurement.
{"formula": "YbAs", "space_group": "Fm-3m", "property": "relaxed structure and ground state", "method": {"name": "r²SCAN+rVV10", "program": "dft", "spin_orbit_shift_from": {"band gap": "r²SCAN+rVV10+SOC", "formation energy": "r²SCAN+rVV10+SOC"}, "in_general": "The crystal is relaxed with density functional theory in a plane-wave PAW code, using r²SCAN+rVV10, with spin. That is r²SCAN, a meta-GGA functional, with the nonlocal rVV10 term for dispersion forces. DFT starts from a learned potential's guess (PET-MAD or PET-OMat) where that lies near the starting structure, and from the starting structure too where the guess goes far. A few collinear magnetic orders are tried wherever a moment survives, and the relaxation keeps the starting symmetry unless such an order lowers it. All this is at 0 K, for perfectly ordered crystals, without zero-point energy, spin–orbit coupling or a Hubbard U.", "caveats": ["r²SCAN binds trivalent Yb too weakly, by about 0.6 eV for each Yb atom beyond its usual error, and divalent YbCl₂ by 0.4, in our tests against measurement. It also puts Yb's filled 4f levels too high, which narrows the gap of a compound of divalent Yb or closes it."]}, "notes": ["r²SCAN binds trivalent Yb too weakly, by about 0.6 eV for each Yb atom beyond its usual error, and divalent YbCl₂ by 0.4, in our tests against measurement. It also puts Yb's filled 4f levels too high, which narrows the gap of a compound of divalent Yb or closes it."], "structure": {"cell": {"a": 5.746}, "sites": [["Yb", "4a", 0, 0, 0], ["As", "4b", 0.5, 0.5, 0.5]], "relaxed_in": "r²SCAN+rVV10", "starting_structure": "a measured one from the Crystallography Open Database", "before_relaxation": {"space_group": "Fm-3m", "cell": {"a": 5.698}, "sites": [["Yb", "4a", 0, 0, 0], ["As", "4b", 0.5, 0.5, 0.5]]}}, "values": {"volume_Å3_per_atom": 23.71, "density_g_per_cm3": 8.68, "formation_energy_eV_per_atom": -1.433, "cohesive_energy_eV_per_atom": 4.08, "band_gap_eV": 0.0, "formation_energy_with_spin_orbit_eV_per_atom": -1.494, "band_gap_with_spin_orbit_eV": 0.0, "magnetic_order": "antiferromagnetic", "net_spin_moment_μB_per_formula_unit": 0.0, "largest_atomic_spin_moment_μB": 0.48}, "measured": ["Measured at an unlisted temperature: a = 5.698 Å (Wyckoff, Crystal Structures, volume 1, 1963; COD 9008770). The relaxed volume is 2.5% larger."], "notes_on_the_results": {"notes": ["Relaxed YbAs: space group Fm-3m, 2 atoms in the primitive cell, 23.71 Å³ per atom, 8.68 g/cm³", "Neighbours: Yb has 6 As at 2.87 Å [YbAs₆ octahedron]. As has 6 Yb at 2.87 Å.", "Formation energy: −1.433 eV per atom, from fcc Yb (space group Fm-3m) and grey As (space group R-3m).", "Magnetism: antiferromagnetic, with no net moment. Spins are opposed in 2/3 of the Yb–Yb pairs at 4.06 Å and in none at 5.75 Å. The spins form alternating (100) layers, 2.9 Å apart. The moments within atomic spheres, whose radii are about 0.4 of each atom's shortest bond and so grow with it, are Yb ±0.48 μB.", "This is the lowest state found from four collinear starts. On the structure relaxed from parallel spins, rougher runs with fewer k-points give the states these energies in meV per Yb, by the share of Yb–Yb pairs that are opposed: this order (2/3 at 4.06 Å), −23; half at 4.06 Å, −13.5; parallel (0.3 μB on Yb), 0; no moments, +4.2. With each relaxed and with the full k-points, this state lies 22 meV per Yb below parallel spins.", "Band gap (r²SCAN+rVV10): none, so it is a metal. The density of states at the Fermi level, averaged over about 0.1 eV, is 2.27 per eV per atom.", "In r²SCAN+rVV10 it is a metal with spin–orbit coupling and without it. The coupling raises the density of states at the Fermi level by 0.51 per eV per atom, to 2.78.", "Spin moments in μB with the coupling (and without it, on the same k-mesh), given without their signs, and started from the ground state's own along c: Yb 0.31 (0.46). Orbital moments aren't counted.", "In r²SCAN+rVV10 the coupling lowers the formation energy by 0.061 eV per atom, to −1.494."]}, "run_times": {"this_calculation": ["r²SCAN+rVV10 single point, 6 runs: from 3 s (2 atoms, 11×11×11 k-mesh, light settings) to 68 s (4 atoms, 864 k-points, spin-polarised, light settings) on 4 vCPUs (AMD EPYC), summing to 1.9 min.", "r²SCAN+rVV10 relaxation (2 atoms, 12×12×12 k-mesh, spin-polarised, 5 steps): 49 s on 4 vCPUs (AMD EPYC).", "r²SCAN+rVV10 relaxation, 2 runs (spin-polarised, 4 steps): 16 s (2 atoms, 16×16×16 k-mesh) and 61 s (4 atoms, 2,048 k-points) on 16 vCPUs (AMD EPYC).", "r²SCAN+rVV10 single point with band energies (4 atoms, 2,048 k-points, bands at 205 k-points, spin-polarised): 23 s on 16 vCPUs (AMD EPYC).", "r²SCAN+rVV10 single point with density of states (4 atoms, 1,372 k-points, spin-polarised): 65 s on 16 vCPUs (AMD EPYC).", "r²SCAN+rVV10+SOC single point with density of states (4 atoms, 1,372 k-points): 3.4 min on 16 vCPUs (AMD EPYC).", "Together these used 1.8 vCPU-hours."]}}